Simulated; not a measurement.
{"formula": "Ac3MnRe2N8", "space_group": "P-3m1", "property": "magnetic ground state among collinear orders", "method": {"name": "r²SCAN", "program": "dft", "known_error": "On metals of V to Ni other than oxides and halides in our tests, it told rightly whether a magnet has a net moment or is an antiferromagnet in 82 of 96, made strong magnets' net moments 14% too large on average, and gave moments to 13 of 22 that have no magnetic order."}, "notes": ["The moments are spins alone, and a site's is that within a sphere whose radius is about 0.4 of its atom's shortest bond.", "The values with spin–orbit coupling rest on a further run, with no atom moved and the spins started along c. All the others leave it out.", "r²SCAN can give a metal moments that are too large, or that the real one lacks, and can choose the wrong order."], "caution": "Some of these results are doubtful; see the notes after them.", "structure": {"cell": {"a": 5.754, "c": 7.524}, "sites": [["Mn", "1a", 0, 0, 0], ["Ac", "1b", 0, 0, 0.5], ["Ac", "2d", "1/3", "2/3", 0.15], ["Re", "2d", "1/3", "2/3", 0.7088], ["N", "2d", "1/3", "2/3", 0.4697], ["N", "6i", 0.1658, 0.8342, 0.8079]], "relaxed_in": "r²SCAN", "starting_structure": "a calculated one from the Alexandria database"}, "values": {"magnetic_order": "ferromagnetic", "kind_of_order_is_decided_in_this_method": true, "net_moment_μB_per_formula_unit": 4.0, "magnetisation_T": 0.22, "site_moments_μB": {"Mn": 3.83, "Re": -0.06}, "spin_polarisation_at_fermi_level_percent": -100, "whole_band_gap_of_the_insulating_spin_eV": 1.43, "with_spin_orbit": {"sizes_of_spin_moments_μB": {"Mn": 3.84}, "net_spin_moment_μB_per_formula_unit": 4.01}, "without_it_on_the_same_k_points": {"sizes_of_spin_moments_μB": {"Mn": 3.84}, "net_spin_moment_μB_per_formula_unit": 4.0}, "list_of_orders": [{"order": "parallel spins", "energy_meV_per_magnetic_atom": 0}, {"order": "spins opposed in none of the Mn–Mn pairs at 5.75 Å and all at 7.52 Å", "energy_meV_per_magnetic_atom": 11.6}, {"order": "spins opposed in 1/3 of the Mn–Mn pairs at 5.75 Å and none at 7.52 Å", "energy_meV_per_magnetic_atom": 31}, {"order": "spins opposed in 2/3 of the Mn–Mn pairs at 5.75 Å and all at 7.52 Å", "energy_meV_per_magnetic_atom": 78}]}, "ground_state": {"method": "r²SCAN", "program": "dft", "energy_above_hull_meV_per_atom": 1}, "notes_on_the_results": {"notes": ["By their coarse meshes of k-points, the list's energies can be several meV off.", "The polarisation is averaged over about 0.1 eV, and is negative since it favours the minority spin.", "This is the lowest state found from seven collinear starts. The list's distances and energies, per Mn, are from rougher runs with fewer k-points, on the structure relaxed from parallel spins. The list leaves out further states, from +81 up.", "The Mn ions lie on a symmetry axis and, by a rough count from the net moment, may have their d level partly filled. Uniform strains that split it led to no clearly lower state, but no run started from a Jahn–Teller distortion that alternates from ion to ion. So r²SCAN could have missed a gap that needs such a distortion, or an order of the orbitals or charges.", "The ground state's Fermi level lies about 0.5 eV above a gap of about 0.7 eV, with 1 electron between them for every 14 atoms. It is a half-metal, with its gap in the majority spin."]}}